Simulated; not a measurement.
{"material": "amorphous SiO₂/largely crystalline HfO₂ with an oxide layer of 75% Ba and 25% Eu", "family": "dipole layers between amorphous silica and largely crystalline hafnia", "design": {"dopant": "Eu", "codopant": "Ba", "share": 75}, "added_cations_1e14_per_cm2": {"Ba": 5.44, "Eu": 1.81}, "method": "Learned potentials made this structure. NEP89 quenched the two films, and PET-MAD relaxed them, and then, with every mass set to 25 u, melted the middle of the stack at 5000 K, held it at 3200 K for 4.5 ps, cooled it to 1400 K in 9 ps and then to 100 K, and relaxed it. r²SCAN in VASP at 420 eV (PAW, Γ point, dipole correction) then relaxed it for up to 12 steps, towards 0.12 eV/Å. Atoms tagged 0 stayed where the potentials put them, and those tagged 2 moved as one body. A threshold shift is the vacuum step of a blank, which is the same stack with a layer of HfO₂, less this stack's. The learned potential is poor for open 4f shells, so it melted Y in place of Eu, and only the DFT relaxation tells the two apart. There Eu is trivalent, with its 4f electrons held in the core, so their levels are left out of the gap. Our DFT code has no PAW file of Eu, Gd or Yb with 4f in the core, so VASP calculated these cells. The undoped ones are our DFT code's.", "check_against_measurements": "This method missed its check: for six elements, differences between mean shifts were 0.32 V off, where 0.25 was allowed and predicting no change gives 0.44. That supports a large change's direction, and not its size. The other quantities are unchecked. No measured shift was compared for Ba. No measured shift was compared for Eu.", "limits": "There is no silicon channel, gate metal or fixed charge, and the layer was put at the interface by hand. The potentials have no explicit long-range electrostatics. PET-MAD's energies favour large dipoles more than r²SCAN's do, so it probably exaggerates differences between layers. The slab's free faces can set its gap. The melt's height is fixed by an assumed volume for each oxide, which the added thickness mostly repeats.", "note": "This is one small glass. Its step scatters from glass to glass by 0.6 to 1.2 V, depending on the layer, so only the mean of many is a prediction. A state's shares are of its weight inside VASP's PAW spheres, and another division would give other shares.", "zero_of_the_shifts": "The blank only adds HfO₂ to HfO₂, which should shift nothing, yet its vacuum step lies 0.26 ± 0.05 V from that of the stack with no layer, for an unknown cause. So the zero of these shifts is unsure by about that much, and those from the blank were mostly more negative than the measured ones.", "threshold_shift_of_all_cells_V": {"mean": -1.198, "standard_error": 0.086, "cells": 127, "mean_from_the_stack_with_no_layer": -0.934}, "r2SCAN": {"vacuum_step_hafnia_less_silica_eV": -0.916, "slab_gap_eV": 3.653, "highest_filled_state_shares": {"Si": 0.01, "O": 0.98, "Hf": 0.0, "Eu": 0.0, "Ba": 0.01}, "lowest_empty_state_shares": {"Si": 0.03, "O": 0.28, "Hf": 0.19, "Eu": 0.35, "Ba": 0.14}, "threshold_shift_V": -0.936, "largest_force_left_eV_per_angstrom": 0.105, "dopants": {"Ba": {"effective_coordination_number": 5.65, "oxygen_bond_angstrom": 2.709, "share_of_its_oxygens_on_Si": 0.62, "share_of_its_oxygens_on_Hf": 0.41}, "Eu": {"effective_coordination_number": 6.09, "oxygen_bond_angstrom": 2.307, "share_of_its_oxygens_on_Si": 0.0, "share_of_its_oxygens_on_Hf": 1.0}}, "Si_O_Si_bridges": 44, "oxygens_on_one_Si": 8, "O_O_bonds": 0}, "structure_from_the_learned_potentials": {"cell_angstrom": [10.5, 10.5, 29.0], "elements": "Si Si Si O O O O O Si O O O O O O O O O Si O Si O O O Si O O O O O Si O Si O O Si Si O Si Si Si O O O Si O O O Si O O Si O Si Si O O O O O O O O Si O O O Si Si O Si Si Hf O O Hf Hf O Hf O O O O O O Hf O Hf O Hf Hf O O Hf Hf O O O O Hf O O Hf O O O O Hf Hf Hf O Hf O O O O O Hf O O O O O Hf O Hf Hf O Hf O O O Hf O Hf O O O O O Hf O O O Eu Ba O O O Ba Ba Ba O Ba Eu O O O O O Ba", "tags": "10100011001001011011010010101011010110001111011001101101000110010101100012212221222112122222121212221112112111221111212111212122111122222121112111111111111111111", "positions_angstrom": [[5.419, 5.308, 13.206], [5.356, 6.507, 5.667], [5.622, 1.449, 8.931], [4.18, 5.397, 5.506], [1.628, 4.806, 5.435], [1.114, 8.47, 7.601], [4.749, 2.071, 10.143], [6.231, 1.7, 12.65], [8.049, 5.33, 5.879], [6.78, 2.412, 8.332], [0.282, 0.773, 10.366], [6.089, 2.103, 5.815], [2.906, 4.525, 7.73], [0.27, 2.282, 13.457], [0.042, 10.028, 5.802], [10.065, 4.795, 14.418], [4.966, 6.62, 12.288], [6.75, 5.894, 5.074], [2.671, 5.644, 8.998], [7.453, 8.947, 11.337], [1.043, 8.726, 6.009], [5.453, 8.177, 9.606], [2.514, 9.02, 5.45], [9.442, 9.755, 8.135], [0.674, 1.907, 9.249], [4.476, 9.098, 7.353], [2.784, 0.058, 10.455], [7.927, 3.803, 6.387], [0.826, 8.859, 10.133], [8.487, 1.21, 6.584], [9.144, 3.836, 10.414], [2.143, 2.419, 9.793], [0.017, 8.71, 8.759], [6.052, 5.719, 14.59], [3.513, 2.834, 5.793], [3.287, 1.61, 10.656], [9.886, 3.584, 13.388], [0.571, 7.324, 5.349], [4.574, 1.642, 6.166], [4.758, 7.742, 8.187], [4.885, 0.729, 12.777], [9.845, 4.255, 11.829], [6.333, 0.111, 9.48], [5.151, 9.96, 11.76], [0.358, 5.767, 5.788], [10.093, 3.06, 9.412], [3.644, 5.308, 10.346], [5.62, 6.753, 7.25], [9.351, 6.058, 8.313], [2.238, 6.51, 12.502], [8.758, 5.148, 9.559], [4.083, 9.208, 5.772], [1.248, 5.815, 9.671], [3.517, 5.825, 11.877], [9.804, 0.37, 7.006], [9.561, 7.454, 9.091], [4.896, 7.964, 5.048], [0.142, 5.61, 7.408], [4.504, 1.344, 7.771], [3.921, 4.63, 13.058], [7.928, 2.84, 10.921], [0.369, 1.413, 7.711], [4.37, 0.25, 5.349], [7.126, 3.001, 12.341], [9.456, 5.36, 5.052], [0.962, 9.856, 12.517], [3.315, 7.041, 8.354], [1.319, 10.136, 11.01], [6.139, 9.355, 10.526], [8.207, 6.273, 7.199], [3.06, 4.377, 6.107], [7.349, 2.369, 6.796], [6.373, 7.967, 18.051], [9.947, 5.229, 23.896], [6.45, 8.036, 23.951], [8.237, 10.177, 19.872], [1.201, 9.187, 23.52], [9.949, 10.479, 23.897], [8.198, 3.936, 23.525], [3.069, 3.951, 19.852], [1.199, 7.717, 22.13], [1.197, 5.193, 21.938], [2.948, 5.229, 23.891], [9.598, 1.547, 16.48], [6.402, 9.14, 16.337], [2.949, 1.353, 22.421], [1.136, 1.009, 18.28], [8.201, 9.186, 23.524], [6.446, 2.786, 23.952], [6.448, 1.35, 22.427], [1.198, 3.937, 23.52], [8.196, 2.465, 22.138], [6.443, 6.426, 20.29], [2.95, 6.603, 22.422], [7.987, 5.219, 19.798], [4.707, 10.442, 21.939], [4.467, 9.276, 17.89], [2.95, 8.039, 23.947], [4.704, 5.193, 21.94], [4.699, 3.937, 23.522], [3.227, 1.384, 16.314], [3.002, 6.409, 20.24], [1.234, 10.154, 19.781], [8.2, 7.716, 22.136], [1.174, 8.919, 18.11], [8.429, 9.126, 17.913], [8.198, 5.19, 21.941], [2.908, 7.771, 18.08], [8.092, 0.1, 16.445], [4.848, 0.297, 16.421], [4.701, 7.717, 22.133], [9.947, 1.351, 22.424], [1.373, 6.282, 18.13], [0.777, 3.627, 18.555], [2.861, 7.683, 16.15], [4.802, 6.654, 18.218], [8.198, 10.441, 21.942], [6.46, 2.462, 18.795], [6.448, 5.227, 23.899], [9.897, 1.156, 20.246], [5.047, 3.788, 18.1], [7.898, 6.457, 18.073], [1.197, 10.442, 21.938], [9.948, 2.138, 18.382], [9.952, 8.038, 23.948], [4.598, 10.237, 19.837], [4.702, 9.187, 23.522], [1.197, 2.466, 22.13], [1.422, 5.126, 19.784], [6.436, 3.894, 20.206], [6.437, 1.104, 20.365], [9.913, 6.028, 20.147], [6.45, 6.6, 22.425], [4.699, 2.467, 22.132], [9.948, 6.602, 22.423], [6.449, 10.477, 23.9], [2.95, 10.479, 23.89], [6.434, 9.108, 19.692], [2.947, 2.789, 23.946], [2.962, 9.055, 19.93], [4.741, 5.146, 19.703], [2.958, 1.074, 20.256], [9.949, 2.788, 23.949], [9.935, 9.047, 20.1], [9.993, 7.606, 18.462], [7.791, 4.356, 15.952], [8.057, 1.076, 18.447], [6.526, 1.444, 16.363], [4.803, 0.119, 14.264], [8.975, 0.353, 12.398], [1.164, 0.44, 15.098], [10.486, 6.829, 11.619], [8.263, 3.029, 13.519], [2.169, 5.628, 15.124], [2.924, 2.36, 18.37], [6.416, 4.416, 12.294], [3.568, 1.597, 12.29], [8.322, 3.638, 18.466], [8.641, 9.917, 14.7], [4.864, 1.165, 18.393], [6.398, 8.378, 13.848]]}, "structure_after_r2SCAN": {"cell_angstrom": [10.5, 10.5, 29.0], "elements": "Si Si Si O O O O O Si O O O O O O O O O Si O Si O O O Si O O O O O Si O Si O O Si Si O Si Si Si O O O Si O O O Si O O Si O Si Si O O O O O O O O Si O O O Si Si O Si Si Hf O O Hf Hf O Hf O O O O O O Hf O Hf O Hf Hf O O Hf Hf O O O O Hf O O Hf O O O O Hf Hf Hf O Hf O O O O O Hf O O O O O Hf O Hf Hf O Hf O O O Hf O Hf O O O O O Hf O O O Eu Ba O O O Ba Ba Ba O Ba Eu O O O O O Ba", "tags": "10100011001001011011010010101011010110001111011001101101000110010101100012212221222112122222121212221112112111221111212111212122111122222121112111111111111111111", "positions_angstrom": [[5.423, 5.388, 13.123], [5.356, 6.507, 5.667], [5.629, 1.446, 8.921], [4.18, 5.397, 5.506], [1.628, 4.806, 5.435], [1.114, 8.47, 7.601], [4.756, 2.079, 10.121], [6.215, 1.74, 12.59], [8.049, 5.33, 5.879], [6.78, 2.412, 8.332], [0.291, 0.799, 10.352], [6.089, 2.103, 5.815], [2.906, 4.525, 7.73], [0.272, 2.269, 13.384], [0.042, 10.028, 5.802], [10.092, 4.834, 14.314], [4.946, 6.666, 12.176], [6.75, 5.894, 5.074], [2.656, 5.643, 8.984], [7.442, 8.954, 11.325], [1.043, 8.726, 6.009], [5.448, 8.178, 9.598], [2.514, 9.02, 5.45], [9.442, 9.755, 8.135], [0.67, 1.929, 9.231], [4.476, 9.098, 7.353], [2.775, 0.089, 10.413], [7.927, 3.803, 6.387], [0.817, 8.874, 10.131], [8.487, 1.21, 6.584], [9.135, 3.84, 10.372], [2.138, 2.459, 9.744], [0.017, 8.71, 8.759], [6.062, 5.862, 14.486], [3.513, 2.834, 5.793], [3.272, 1.648, 10.602], [9.913, 3.585, 13.319], [0.571, 7.324, 5.349], [4.574, 1.642, 6.166], [4.758, 7.742, 8.187], [4.855, 0.792, 12.682], [9.867, 4.251, 11.765], [6.352, 0.106, 9.442], [5.135, 10.012, 11.682], [0.358, 5.767, 5.788], [10.075, 3.07, 9.363], [3.614, 5.282, 10.322], [5.62, 6.753, 7.25], [9.351, 6.058, 8.313], [2.222, 6.559, 12.452], [8.739, 5.158, 9.542], [4.083, 9.208, 5.772], [1.227, 5.829, 9.646], [3.492, 5.854, 11.831], [9.804, 0.37, 7.006], [9.56, 7.457, 9.086], [4.896, 7.964, 5.048], [0.142, 5.61, 7.408], [4.504, 1.344, 7.771], [3.928, 4.696, 13.032], [7.911, 2.859, 10.867], [0.369, 1.413, 7.711], [4.37, 0.25, 5.349], [7.121, 3.034, 12.289], [9.456, 5.36, 5.052], [0.958, 9.865, 12.5], [3.315, 7.041, 8.354], [1.322, 10.153, 10.997], [6.14, 9.362, 10.495], [8.207, 6.273, 7.199], [3.06, 4.377, 6.107], [7.349, 2.369, 6.796], [6.246, 8.189, 17.896], [9.817, 5.513, 23.618], [6.32, 8.32, 23.673], [8.118, 10.436, 19.628], [1.07, 9.471, 23.242], [9.819, 10.763, 23.619], [8.067, 4.221, 23.247], [2.939, 4.244, 19.61], [1.069, 8.002, 21.852], [1.067, 5.477, 21.66], [2.817, 5.514, 23.614], [9.441, 1.803, 16.253], [6.295, 9.378, 16.189], [2.819, 1.638, 22.144], [0.979, 1.255, 18.012], [8.07, 9.47, 23.247], [6.315, 3.071, 23.674], [6.318, 1.634, 22.149], [1.068, 4.222, 23.242], [8.066, 2.75, 21.86], [6.321, 6.724, 20.001], [2.819, 6.888, 22.144], [7.856, 5.486, 19.542], [4.577, 10.727, 21.661], [4.354, 9.504, 17.704], [2.819, 8.324, 23.669], [4.574, 5.478, 21.662], [4.569, 4.221, 23.244], [3.143, 1.548, 16.066], [2.861, 6.696, 19.97], [1.114, 10.422, 19.531], [8.069, 8.001, 21.858], [1.088, 9.2, 17.835], [8.28, 9.388, 17.733], [8.068, 5.474, 21.664], [2.797, 8.04, 17.864], [7.971, 0.332, 16.25], [4.773, 0.493, 16.226], [4.571, 8.002, 21.856], [9.816, 1.635, 22.146], [1.309, 6.508, 17.843], [0.616, 3.888, 18.342], [2.755, 7.977, 15.926], [4.664, 6.899, 17.977], [8.068, 10.725, 21.664], [6.341, 2.727, 18.58], [6.318, 5.512, 23.621], [9.763, 1.429, 19.992], [4.918, 4.038, 17.867], [7.753, 6.687, 17.814], [1.067, 10.727, 21.66], [9.816, 2.386, 18.146], [9.822, 8.323, 23.67], [4.476, 10.503, 19.596], [4.572, 9.471, 23.244], [1.066, 2.75, 21.853], [1.298, 5.392, 19.529], [6.295, 4.189, 19.952], [6.31, 1.392, 20.116], [9.789, 6.285, 19.876], [6.32, 6.885, 22.148], [4.569, 2.752, 21.854], [9.818, 6.886, 22.146], [6.319, 10.761, 23.623], [2.82, 10.764, 23.612], [6.306, 9.394, 19.487], [2.816, 3.074, 23.668], [2.827, 9.332, 19.693], [4.605, 5.407, 19.447], [2.83, 1.34, 19.988], [9.819, 3.073, 23.671], [9.834, 9.328, 19.844], [9.876, 7.853, 18.166], [7.787, 4.454, 15.767], [7.919, 1.333, 18.206], [6.426, 1.662, 16.073], [4.744, 0.169, 14.15], [8.977, 0.391, 12.339], [1.103, 0.381, 15.107], [10.45, 6.838, 11.612], [8.278, 3.054, 13.446], [2.163, 5.794, 15.058], [2.806, 2.628, 18.088], [6.42, 4.456, 12.255], [3.537, 1.666, 12.229], [8.211, 3.875, 18.285], [8.618, 9.961, 14.626], [4.787, 1.407, 18.145], [6.309, 8.468, 13.797]]}, "run_times": ["melt and quench of 2 cells with the learned potential PET-MAD, 64 runs (161 atoms): 1,944 to 5,264 s each on 4 vCPUs (AMD EPYC, Intel Xeon).", "r²SCAN relaxation in VASP, 128 runs (161 atoms): 1,142 to 6,429 s each on 16 vCPUs (AMD EPYC, Intel Xeon).", "HSE06 single point in VASP, 4 runs (161 atoms): 1,401 to 2,580 s each on 16 vCPUs (AMD EPYC)."]}